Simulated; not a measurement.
{"property": "core-level binding energies and their shifts (XPS)", "surface": "bare Si(100), with buckled dimers (p(2×2))", "species": "CO2 (carbon dioxide), adsorbed whole. 1 of its O is bonded to 1 Si of the surface; its C is bonded to 1 Si of the surface.", "structure_from": "r²SCAN+rVV10 in our DFT code relaxed it, after a search with a learned potential. It's the lowest structure found in which the adsorbate stays whole, and its reactions, which may lead lower, weren't searched for. In that functional it lies at -1.19 eV from the clean slab and the free adsorbate.", "series": ["Core levels after adsorption of oxidants on bare Si(100), with buckled dimers (p(2×2)), changing the oxidant", "Core levels after adsorption of CO2 on the bare (100) faces of group IV, changing the crystal", "Core levels after adsorption of CO2 on Si(100), changing how the surface is ended"], "slab": "The slab was cut from the bulk crystal, with 7 atomic layers and an H-capped back. The lowest 2 layers and their H are held. Here its cell has 56 Si, 16 H, 2 O and C in all, on 1.18 nm², which makes 0.85 of the added species per nm². The p(2×2) buckling stands in for the real face's closely related c(4×2).", "definition": "A binding energy is the energy that takes one electron out of that atom's core shell, with the other electrons relaxed and the nuclei held, as in the main line of an X-ray photoelectron spectrum (XPS). It counts from the clean face's vacuum level, with the substrate's own lines held where they are on the clean face, as spectra are aligned in practice. A measured spectrum counts from the sample's Fermi level, and so lies several eV lower, so it's the distances between the lines here, the substrate's included, that compare with one. A shift is this line less the other, so that a positive one is a higher binding energy. Its initial-state part is the change in the depth of the shell's Kohn–Sham level without a hole, and its final-state part is the rest, which is negative where the hole is better screened. Satellites, multiplets and vibrations are left out.", "method": "Plane-wave PAW DFT in VASP 6.6.1, in r²SCAN, HSE06 and PBEsol, all on that one structure, with a cutoff of 450 eV, real-space projectors, Gaussian smearing of 0.05 eV, a shifted 2×2 mesh, and the Coulomb kernel cut off across the vacuum. The PAW files are Si_GW, H, O and C. Each energy is the difference of two self-consistent total energies, with and without the hole (ΔSCF). The hole is spherical and has no spin, and the rest of the core is frozen. The runs have no spin. The electron leaves the slab. Our own classical correction turns the thin slab, with a hole in every cell, into a thick solid with one hole. It treats the hole as a charge in a layered dielectric (after Komsa and Pasquarello, Phys. Rev. Lett. 110, 095505, 2013), whose permittivity is the slab's own answer to a field in r²SCAN. With a hole the bands' fillings are held, with few or no empty bands, so VASP's warnings of too few bands and of their order are expected. The energy is minimised until a step gains under 3 meV, or for at most 16 steps (twice, if those still gain over 30), in PBEsol from the ground state's orbitals, and then in each other functional from the last one's. That aims at the state which grows out of the ground state, though where the hole pulls an empty level down, electrons can drift into it. HSE06 took one point of that mesh, plus r²SCAN's change from there to the whole mesh. Charges are Bader's, from critic2, and count the hole's own. They're only a rough guide to a shift, since a hole makes its atom's basin swell, and the border between two atoms of one element moves easily. So a species' gain of Bader electrons overstates what the hole draws from the slab, most of all where its atom is bonded to the surface. A bond here is a distance within about 0.4 Å of the sum of two covalent radii.", "scale": "The calculation gives only differences, so each functional is made to match one measured line of each element, which no shift depends on: O 1s at 539.9 eV in H2O gas (as given by Ozaki et al., 2016); C 1s at 290.84 eV in CH4 gas (as given by Wang and Chong, 2025); Si 2p3/2 at 107.1 eV in SiH4 gas (our estimate from the 107.3 eV that Ozaki et al., 2016 give for Si 2p, which we take for the doublet's centre).", "known_errors": "Our lab check was on bare and ended faces of Si, Ge, diamond and SiC, small organic molecules on Si and Ge, and bare III–V faces. r²SCAN missed 31 measured shifts between two lines of one element in one sample by 0.12 eV on average, or 25% of their mean size (HSE06 by 0.12 eV and PBEsol by 0.14 eV), and by 0.6 at most, and had the right sign in 24 of the 25 of 0.2 eV or more. It missed 6 distances between lines of unlike elements by 0.17 eV on average, or 0.06% (HSE06 by 0.16 eV and PBEsol by 0.24 eV), and by 0.3 at most. In a change of those from one species or surface to another it missed by 0.23 eV, or 25% of the changes' mean size. That met our own marks. On the molecules by which we chose the PAW files, r²SCAN's shifts differed on average from those of all-electron PySCF, whose whole core relaxes, by 0.03 eV for O (2%; 8 molecules; 0.05 eV in the final-state part alone), 0.05 eV for C (1%; 10 molecules; 0.03 eV in the final-state part alone) and 0.18 eV for Si (7%; 6 molecules; 0.11 eV in the final-state part alone). In tests on a few insulators and semiconductors, a line moved by 0.03 eV on average and 0.16 at most with the holes twice as far apart, at the same coverage (21 holes, in PBEsol); by 0.03 eV on average and 0.10 at most with a thicker slab (9 holes, in PBEsol); by 0.01 eV on average and 0.08 at most with a finer k-mesh (15 holes, in PBEsol); by 0.03 eV on average and 0.13 at most with a cutoff of 600 eV and exact projectors (9 holes, in r²SCAN). No shift of a surface species from a free molecule was checked against measurements, and such a one also has the error of the face's vacuum level. The lines are for this coverage, and include the field of the species in the other cells. In three PBEsol tests outside metals, a quarter of the coverage moved a line by 0.14 to 0.37 eV, or 14 to 27% of the species' change to the vacuum level. A line also depends on its structure: bonds 0.02 Å shorter moved one molecule's Hf 4f by 0.22 eV.", "substrate": {"about": "Its own lines are of a hole on one atom near the clean slab's middle, which is only 4 Å under its outermost atoms, moved by their initial-state shifts to the mean of that element's atoms there.", "binding_energy_eV": {"Si 2p3/2": {"r²SCAN": 104.24, "HSE06": 104.29, "PBEsol": 104.34}}, "standard_deviation_of_those_atoms'_levels_in_r²SCAN_eV": {"Si": 0.17}, "electronic_permittivity_in_the_slab's_middle_in_r²SCAN": 12.7, "change_of_the_vacuum_level_from_the_clean_face's_in_r²SCAN_eV": 0.64}, "lines": [{"line": "O 1s", "atom": "O1", "which_is": "O in CO2, bonded to C, and to Si of the surface", "atoms_like_it_with_itself": 1, "bond_lengths_ang": {"C": [1.38], "surface Si": [1.73]}, "height_over_the_clean_face's_outermost_heavy_atom_ang": 1.3, "binding_energy_eV": {"r²SCAN": 536.51, "HSE06": 536.43, "PBEsol": 536.58}, "shifts": [{"from": "free CO2's O bonded to C", "eV": {"r²SCAN": -4.93, "HSE06": -5.0, "PBEsol": -4.84}, "initial-state_part_in_r²SCAN_eV": -1.06, "final-state_part_in_r²SCAN_eV": -3.87}], "in_r²SCAN": {"bader_charge_without_and_with_the_hole_e": [-1.31, -0.79], "species'_gain_of_bader_electrons_with_the_hole": 0.4, "correction_for_the_hole's_images_already_included_eV": 2.51}}, {"line": "C 1s", "atom": "C2", "which_is": "C in CO2, bonded to 2 O, and to Si of the surface", "atoms_like_it_with_itself": 1, "bond_lengths_ang": {"O": [1.19, 1.38], "surface Si": [1.99]}, "height_over_the_clean_face's_outermost_heavy_atom_ang": 1.5, "doubt": "Its energy was slow to settle, probably as electrons drifted into a level that the hole pulls down. So every functional's value may include some or all of that transfer, and a measured line may be split, or lie higher. ", "binding_energy_eV": {"r²SCAN": 292.15, "HSE06": 292.32, "PBEsol": 292.08}, "shifts": [{"from": "free CO2's C bonded to 2 O", "eV": {"r²SCAN": -5.48, "HSE06": -5.59, "PBEsol": -5.3}, "initial-state_part_in_r²SCAN_eV": -1.3, "final-state_part_in_r²SCAN_eV": -4.18}], "in_r²SCAN": {"bader_charge_without_and_with_the_hole_e": [1.05, 0.34], "species'_gain_of_bader_electrons_with_the_hole": 0.5, "correction_for_the_hole's_images_already_included_eV": 2.53}}, {"line": "O 1s", "atom": "O3", "which_is": "O in CO2, bonded to C", "atoms_like_it_with_itself": 1, "bond_lengths_ang": {"C": [1.19]}, "height_over_the_clean_face's_outermost_heavy_atom_ang": 2.5, "doubt": "Its energy was slow to settle, probably as electrons drifted into a level that the hole pulls down. So every functional's value may include some or all of that transfer, and a measured line may be split, or lie higher. ", "binding_energy_eV": {"r²SCAN": 536.13, "HSE06": 536.05, "PBEsol": 536.17}, "shifts": [{"from": "free CO2's O bonded to C", "eV": {"r²SCAN": -5.32, "HSE06": -5.38, "PBEsol": -5.25}, "initial-state_part_in_r²SCAN_eV": -1.97, "final-state_part_in_r²SCAN_eV": -3.35}], "in_r²SCAN": {"bader_charge_without_and_with_the_hole_e": [-1.14, -0.67], "species'_gain_of_bader_electrons_with_the_hole": 0.45, "correction_for_the_hole's_images_already_included_eV": 2.67}}, {"line": "Si 2p3/2", "atom": "Si4", "which_is": "surface Si bonded to 3 Si, and to O of the species", "atoms_like_it_with_itself": 1, "bond_lengths_ang": {"Si": [2.33, 2.34, 2.34], "species O": [1.73]}, "height_over_the_clean_face's_outermost_heavy_atom_ang": -0.4, "binding_energy_eV": {"r²SCAN": 104.72, "HSE06": 104.78, "PBEsol": 104.77}, "shifts": [{"from": "the substrate's own line", "eV": {"r²SCAN": 0.48, "HSE06": 0.48, "PBEsol": 0.43}, "initial-state_part_in_r²SCAN_eV": 0.26, "final-state_part_in_r²SCAN_eV": 0.22}], "in_r²SCAN": {"bader_charge_without_and_with_the_hole_e": [0.53, -0.38], "correction_for_the_hole's_images_already_included_eV": 2.29}}, {"line": "Si 2p3/2", "atom": "Si5", "which_is": "surface Si bonded to 3 Si, and to C of the species", "atoms_like_it_with_itself": 1, "bond_lengths_ang": {"Si": [2.33, 2.33, 2.34], "species C": [1.99]}, "height_over_the_clean_face's_outermost_heavy_atom_ang": -0.4, "binding_energy_eV": {"r²SCAN": 104.37, "HSE06": 104.44, "PBEsol": 104.44}, "shifts": [{"from": "the substrate's own line", "eV": {"r²SCAN": 0.12, "HSE06": 0.15, "PBEsol": 0.1}, "initial-state_part_in_r²SCAN_eV": 0.01, "final-state_part_in_r²SCAN_eV": 0.11}], "in_r²SCAN": {"bader_charge_without_and_with_the_hole_e": [0.55, -0.87], "correction_for_the_hole's_images_already_included_eV": 2.31}}], "agreement_of_the_functionals": {"shifts_whose_sign_they_agree_on": 4, "shifts_whose_sign_they_disagree_on": 0, "other_shifts_within_0.1_eV_of_zero_in_one_or_more": 1, "their_mean_span": "0.14 eV, or 4% of the shifts' mean size"}, "clean_face's_top_atoms'_binding_energies_in_r²SCAN_eV": ["Si bonded to 3 Si, 0.0 Å deep: 103.74", "Si bonded to 4 Si, 1.5 Å deep: 104.27", "Si bonded to 3 Si, 0.7 Å deep: 104.46"], "structure": {"about": "In Å, with z along the outward normal. The atoms with lines are numbered, and the rest of the species and the slab's nearest atoms follow.", "cell_ang": [[10.872, 0.0, 0.0], [0.0, 10.872, 0.0], [0.0, 0.0, 22.0]], "atoms": ["O1 0.00 0.00 0.00", "C2 -0.97 0.97 0.18", "O3 -1.34 1.33 1.25", "Si4 0.21 -0.21 -1.71", "Si5 -1.44 1.44 -1.70", "Si -3.33 0.60 -2.77", "Si 2.07 0.79 -2.73", "Si -0.79 -2.07 -2.73", "Si -0.59 3.33 -2.77", "Si -1.99 -0.73 -4.25", "Si 0.73 1.99 -4.25"]}, "run_times": ["the ground state of a slab in VASP, in PBEsol and then r²SCAN, with its answer to a field (75 atoms): 401 s on 16 vCPUs (AMD EPYC).", "the ground state of a slab in VASP, in PBEsol and then r²SCAN and then HSE06 (75 atoms): 388 s on 16 vCPUs (AMD EPYC).", "a core hole of a slab in VASP, in PBEsol and then r²SCAN, 5 runs (75 atoms): 216 to 474 s each on 16 vCPUs (AMD EPYC, Intel Xeon).", "a core hole of a slab in VASP, in PBEsol and then r²SCAN and then HSE06, 5 runs (75 atoms): 235 to 419 s each on 16 vCPUs (AMD EPYC)."]}